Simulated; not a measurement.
{"material": "Pt₃Si on CdSe(0001)", "family": "metallic compounds on III–V and II–VI semiconductors", "design": {"semiconductor": "CdSe", "face": "(0001)", "contact": "Pt3Si"}, "name": "Pt₃Si on CdSe(0001)", "semiconductor": "CdSe", "semiconductor_face": "(0001)", "contact": "Pt3Si", "contact_structure": "cementite type", "contact_space_group": "Pnma", "spin": "none, so any magnetic order is left out", "terminating_element": null, "segregated_element": null, "method": "Periodic cells of alternating semiconductor and contact, each with two interfaces and its own orientation of the contact, which takes the strain. The learned potential PET-MAD chose each cell's endings and arrangement. Our DFT code then relaxed all but the semiconductor's middle in r²SCAN (PAW, 480 eV). A barrier joins r²SCAN's Fermi level to the bulk's HSE06 band edges through the electrostatic potential in that middle, with spin–orbit coupling in the valence edge. It is the named face's, and the interface energy is the mean of that face's and the opposite one's. The interface energy is against the bulk semiconductor and the strained contact, whose strain energy is the learned potential's, at the chemical potentials given, which are in the middle of any range that is left free, and against the pure element for any added atoms. That with no reservoir has each cell at the potentials that favour it least, of those that the two crystals allow. A relaxation has settled once its forces are under 0.12 eV/Å and the next step promises under 0.03 eV, or once they are under 0.35 eV/Å and two steps have gained under 0.03 eV.", "check_against_measurements": {"summary": "This method failed its comparison with measurements on such contacts. Against 47 published barriers of cleanly laid contacts on III–V crystals, nearly all pure metals and two on an antimony-covered face, it was 0.30 eV off (root mean square), and 0.19 eV too low on average. The difference between two contacts on one crystal was 0.22 eV off, which is worse than the 0.17 eV of predicting none, though the difference between two semiconductors under one metal did beat that. These compounds, the ordered alloys and interface energies are unchecked. So these values are this method's, and aren't known to be a real contact's.", "properties": {}}, "notes": ["on this polar face the barrier is rough, as the potential's slope in the semiconductor's middle is followed in a straight line to the face", "every interface is clean and at 0 K; the search lets the outer 3 to 4 Å of each crystal mix, which for a reactive metal can take up most or all of the contact, as that may be only 11 Å thick", "the search is short and can miss the lowest arrangement, and the barriers have no image lowering or band bending", "the k-mesh is shifted to leave out the zone's centre, so states at a band's very edge aren't sampled; a negative barrier means that the Fermi level lies in the band, and its size is rough", "VASP supplied the band edges' small steps from the k-mesh to the true extrema, and the spin–orbit shift", "the search could add or remove outer atoms, so the element that meets the contact needn't be the one that usually ends this face", "the comparison with measurements above has no II–VI crystal; in a separate one, electron barriers on ZnS, ZnTe and CdTe were nearly 0.4 eV too low"], "caution": "Some of these results are doubtful; see the notes after them.", "electron_barrier_eV": 0.04, "hole_barrier_eV": 1.37, "hse06_band_gap_eV": 1.41, "interface_energy_J_per_m2": 1.03, "interface_energy_with_no_reservoir_J_per_m2": 1.23, "values_are": "means over the cells", "cells_without_a_result": 0, "barrier_standard_error_eV": 0.1, "barrier_standard_error_is": "from the 0.14 eV by which such a contact's cells usually scatter", "chemical_potentials_against_the_elements_eV": {"Cd": -0.76, "Se": -0.76, "Pt": -0.36, "Si": -1.07}, "cells": [{"contact_face": "(110)", "contact_strains_percent": [5.4, 3.8], "area_angstrom2": 114.5, "formula": "Cd58Pt70Se56Si25", "electron_barrier_eV": 0.06, "hole_barrier_eV": 1.35, "interface_energy_J_per_m2": 1.07, "rough_electron_barrier_at_the_opposite_face_eV": -0.05, "k_mesh": [4, 4, 1], "largest_force_eV_per_angstrom": 0.083, "relaxation_settled": true, "thickest_mixed_layer_angstrom": 0.4, "contact_atoms": 95, "contact_atoms_over_3.6_angstrom_from_the_semiconductors": 61, "structure_from_the_learned_potential": {"lattice_angstrom": [[-2.173, 11.292, 0.0], [-8.692, -7.528, 0.0], [-1.568, -7.206, 41.514]], "species": ["Si", "Si", "Pt", "Si", "Pt", "Pt", "Pt", "Pt", "Pt", "Pt", "Pt", "Pt", "Pt", "Si", "Si", "Pt", "Pt", "Pt", "Pt", "Pt", "Pt", "Si", "Si", "Pt", "Pt", "Pt", "Cd", "Pt", "Pt", "Pt", "Pt", "Si", "Cd", "Se", "Se", "Se", "Se", "Se", "Se", "Se", "Cd", "Cd", "Cd", "Cd", "Cd", "Cd", "Cd", "Se", "Se", "Se", "Se", "Se", "Se", "Se", "Cd", "Cd", "Cd", "Cd", "Cd", "Cd", "Cd", "Se", "Se", "Se", "Se", "Se", "Se", "Se", "Cd", "Cd", "Cd", "Cd", "Cd", "Cd", "Cd", "Se", "Se", "Se", "Se", "Se", "Se", "Se", "Cd", "Cd", "Cd", "Cd", "Cd", "Cd", "Cd", "Se", "Se", "Se", "Se", "Se", "Se", "Se", "Cd", "Cd", "Cd", "Cd", "Cd", "Cd", "Cd", "Se", "Se", "Se", "Se", "Se", "Se", "Se", "Cd", "Cd", "Cd", "Cd", "Cd", "Cd", "Cd", "Se", "Se", "Se", "Se", "Se", "Se", "Se", "Cd", "Cd", "Cd", "Cd", "Cd", "Cd", "Cd", "Se", "Se", "Se", "Se", "Se", "Se", "Se", "Cd", "Cd", "Cd", "Cd", "Cd", "Cd", "Cd", "Pt", "Pt", "Pt", "Pt", "Pt", "Pt", "Pt", "Si", "Pt", "Pt", "Si", "Si", "Si", "Pt", "Si", "Pt", "Pt", "Pt", "Si", "Pt", "Pt", "Pt", "Pt", "Pt", "Pt", "Pt", "Pt", "Si", "Pt", "Pt", "Si", "Si", "Pt", "Pt", "Si", "Si", "Pt", "Pt", "Pt", "Pt", "Pt", "Pt", "Pt", "Pt", "Si", "Si", "Pt", "Pt", "Pt", "Pt", "Si", "Si", "Pt", "Pt", "Pt", "Pt", "Pt", "Pt", "Pt", "Pt", "Si", "Si", "Pt", "Pt"], "cartesian_positions_angstrom": [[-9.919, 2.577, -18.29], [-6.275, 6.293, -18.222], [-7.514, 2.154, -18.488], [-2.741, -1.403, -18.019], [-2.989, 8.47, -18.161], [-2.485, 5.783, -18.03], [-6.83, -0.505, -17.742], [-8.243, 5.12, -17.78], [-7.425, -3.361, -17.786], [-8.822, -5.65, -17.767], [-4.646, -2.72, -17.79], [-5.598, 4.009, -17.295], [-3.213, 2.256, -17.161], [-5.581, 1.561, -17.067], [-8.955, -1.479, -16.888], [-1.564, -0.058, -16.555], [-4.324, -0.353, -16.441], [-4.666, 6.664, -16.588], [-9.276, 0.888, -16.498], [-9.775, 3.572, -16.134], [-1.244, 3.94, -16.294], [-3.601, 4.519, -15.985], [-6.606, -4.64, -15.933], [-7.11, -2.225, -15.375], [-6.761, 0.617, -15.201], [-2.176, 6.345, -15.309], [-3.185, 8.887, -15.274], [-7.302, 4.78, -15.152], [-4.636, -3.636, -15.283], [-5.064, 2.935, -14.907], [-8.585, -5.49, -15.052], [-8.027, 2.528, -14.941], [-2.769, 1.2, -14.548], [-6.659, -1.217, -13.099], [-2.118, -1.28, -12.941], [-6.557, 6.562, -13.023], [-2.218, 6.304, -12.849], [-4.273, 2.362, -12.578], [-8.759, 2.462, -12.67], [-8.717, -5.023, -12.668], [-6.519, 3.93, -12.345], [-4.42, -0.306, -11.937], [-6.559, -3.679, -11.917], [-2.172, 3.862, -11.871], [-8.74, -0.087, -11.883], [-0.089, -0.0, -11.818], [-4.341, 7.558, -11.87], [-6.5, 3.814, -9.54], [-4.359, -0.012, -9.313], [-6.51, -3.756, -9.278], [-2.177, 3.781, -9.232], [-8.669, 0.014, -9.255], [-4.358, 7.519, -9.249], [-2.158, 11.274, -9.198], [-8.688, -5.01, -8.402], [-2.155, 6.296, -8.39], [-6.511, -1.265, -8.386], [-8.581, 2.564, -8.426], [-2.191, -1.256, -8.394], [-4.418, 2.553, -8.439], [-6.529, 6.212, -8.408], [-8.692, -5.018, -5.757], [-2.173, 6.273, -5.757], [-6.519, -1.255, -5.757], [-8.692, 2.509, -5.757], [-2.173, -1.255, -5.757], [-4.346, 2.509, -5.757], [-6.519, 6.273, -5.757], [-6.519, -3.764, -4.877], [-8.692, 0.0, -4.877], [-4.346, 0.0, -4.877], [-6.519, 3.764, -4.877], [0.0, 0.0, -4.877], [-2.173, 3.764, -4.877], [-4.346, 7.528, -4.877], [-6.519, -3.764, -2.212], [-8.692, 0.0, -2.212], [-4.346, 0.0, -2.212], [-6.519, 3.764, -2.212], [0.0, 0.0, -2.212], [-2.173, 3.764, -2.212], [-4.346, 7.528, -2.212], [-8.692, -5.018, -1.332], [-2.173, 6.273, -1.332], [-6.519, -1.255, -1.332], [-8.692, 2.509, -1.332], [-2.173, -1.255, -1.332], [-4.346, 2.509, -1.332], [-6.519, 6.273, -1.332], [-8.692, -5.018, 1.332], [-2.173, 6.273, 1.332], [-6.519, -1.255, 1.332], [-8.692, 2.509, 1.332], [-2.173, -1.255, 1.332], [-4.346, 2.509, 1.332], [-6.519, 6.273, 1.332], [-6.519, -3.764, 2.212], [-8.692, 0.0, 2.212], [-4.346, 0.0, 2.212], [-6.519, 3.764, 2.212], [0.0, 0.0, 2.212], [-2.173, 3.764, 2.212], [-4.346, 7.528, 2.212], [-6.519, -3.764, 4.877], [-8.692, 0.0, 4.877], [-4.346, 0.0, 4.877], [-6.519, 3.764, 4.877], [0.0, 0.0, 4.877], [-2.173, 3.764, 4.877], [-4.346, 7.528, 4.877], [-8.692, -5.018, 5.757], [-2.173, 6.273, 5.757], [-6.519, -1.255, 5.757], [-8.692, 2.509, 5.757], [-2.173, -1.255, 5.757], [-4.346, 2.509, 5.757], [-6.519, 6.273, 5.757], [-8.699, -5.029, 8.463], [-2.178, 6.3, 8.441], [-6.491, -1.244, 8.421], [-8.682, 2.527, 8.391], [-2.178, -1.265, 8.459], [-4.31, 2.492, 8.422], [-6.544, 6.231, 8.439], [-10.846, 3.735, 9.279], [-2.171, 3.799, 9.242], [-4.39, 7.505, 9.249], [-6.492, 3.708, 9.299], [-6.518, -3.743, 9.211], [-8.664, 0.03, 9.231], [-4.335, 0.012, 9.376], [-6.514, 3.577, 11.917], [-8.67, 0.064, 11.861], [-10.786, 3.585, 12.0], [-4.413, -0.074, 11.992], [-2.338, 3.713, 12.002], [-4.573, 7.416, 12.02], [-6.677, -3.879, 12.009], [-2.166, 6.459, 12.614], [-8.868, -5.206, 12.865], [-2.203, -1.322, 12.801], [-8.502, 2.368, 13.232], [-6.745, 6.013, 12.906], [-4.428, 2.364, 13.13], [-6.65, -1.264, 12.926], [-4.523, 6.602, 14.676], [-10.528, 3.745, 14.724], [-1.876, 4.399, 14.464], [-6.569, -3.637, 14.614], [-2.601, 8.674, 14.972], [-8.057, 4.935, 15.173], [-1.638, 1.852, 15.309], [-5.714, 4.625, 15.503], [-6.95, 2.34, 15.6], [-2.388, -0.71, 15.427], [-2.195, 6.431, 15.508], [-8.623, -4.059, 15.586], [-4.436, 0.435, 15.734], [-6.282, -0.986, 15.589], [-9.188, 2.476, 16.235], [-4.178, 2.779, 15.83], [-8.782, 0.146, 15.826], [-6.677, 7.002, 16.477], [-4.422, 8.384, 16.538], [-3.899, 5.35, 17.03], [-8.095, -5.883, 16.998], [-0.945, 5.058, 17.008], [-4.161, -1.649, 17.252], [-2.634, 10.372, 17.331], [-6.922, -3.166, 17.29], [-5.868, 0.829, 17.712], [-2.967, 0.99, 17.763], [-7.891, 5.264, 17.539], [-2.269, 7.571, 17.767], [-6.088, 3.809, 17.984], [-3.223, 3.331, 18.18], [-7.561, -0.88, 17.645], [-8.859, 3.277, 18.522], [-4.908, 7.494, 18.751], [-1.038, 0.39, 19.225], [-5.088, -3.561, 18.983], [-1.048, 2.782, 18.978], [-5.73, -1.29, 19.47], [-2.883, -1.071, 19.657], [-6.98, -5.081, 19.389], [-8.467, 0.646, 19.182], [-4.023, 4.919, 19.739], [-8.663, -2.109, 19.516], [-4.608, 2.063, 19.876], [-2.169, 6.345, 19.781], [-6.927, 2.385, 19.736], [-2.305, 9.335, 19.871], [-6.633, 5.472, 20.19], [-8.256, -6.918, 21.034], [-4.133, -3.05, 21.216], [-8.31, -3.933, 21.08], [-4.361, -0.226, 21.342], [-1.928, 4.176, 21.345], [-6.635, 0.632, 21.462], [-2.394, 1.286, 21.328], [-6.76, -2.232, 21.73], [-7.83, 3.419, 21.661], [-3.681, 7.354, 21.362], [-9.537, -0.248, 21.589], [-4.811, 3.813, 22.089], [-9.953, 2.131, 21.962], [-5.72, 6.165, 22.281], [-1.678, -1.238, 22.121], [-6.321, -5.037, 22.072]]}, "structure_relaxed_in_r2scan": {"lattice_angstrom": [[-2.173, 11.292, 0.0], [-8.692, -7.528, 0.0], [-1.607, -7.205, 41.539]], "species": ["Si", "Si", "Pt", "Si", "Pt", "Pt", "Pt", "Pt", "Pt", "Pt", "Pt", "Pt", "Pt", "Si", "Si", "Pt", "Pt", "Pt", "Pt", "Pt", "Pt", "Si", "Si", "Pt", "Pt", "Pt", "Cd", "Pt", "Pt", "Pt", "Pt", "Si", "Cd", "Se", "Se", "Se", "Se", "Se", "Se", "Se", "Cd", "Cd", "Cd", "Cd", "Cd", "Cd", "Cd", "Se", "Se", "Se", "Se", "Se", "Se", "Se", "Cd", "Cd", "Cd", "Cd", "Cd", "Cd", "Cd", "Se", "Se", "Se", "Se", "Se", "Se", "Se", "Cd", "Cd", "Cd", "Cd", "Cd", "Cd", "Cd", "Se", "Se", "Se", "Se", "Se", "Se", "Se", "Cd", "Cd", "Cd", "Cd", "Cd", "Cd", "Cd", "Se", "Se", "Se", "Se", "Se", "Se", "Se", "Cd", "Cd", "Cd", "Cd", "Cd", "Cd", "Cd", "Se", "Se", "Se", "Se", "Se", "Se", "Se", "Cd", "Cd", "Cd", "Cd", "Cd", "Cd", "Cd", "Se", "Se", "Se", "Se", "Se", "Se", "Se", "Cd", "Cd", "Cd", "Cd", "Cd", "Cd", "Cd", "Se", "Se", "Se", "Se", "Se", "Se", "Se", "Cd", "Cd", "Cd", "Cd", "Cd", "Cd", "Cd", "Pt", "Pt", "Pt", "Pt", "Pt", "Pt", "Pt", "Si", "Pt", "Pt", "Si", "Si", "Si", "Pt", "Si", "Pt", "Pt", "Pt", "Si", "Pt", "Pt", "Pt", "Pt", "Pt", "Pt", "Pt", "Pt", "Si", "Pt", "Pt", "Si", "Si", "Pt", "Pt", "Si", "Si", "Pt", "Pt", "Pt", "Pt", "Pt", "Pt", "Pt", "Pt", "Si", "Si", "Pt", "Pt", "Pt", "Pt", "Si", "Si", "Pt", "Pt", "Pt", "Pt", "Pt", "Pt", "Pt", "Pt", "Si", "Si", "Pt", "Pt"], "cartesian_positions_angstrom": [[-9.897, 2.58, -18.308], [-6.269, 6.291, -18.291], [-7.506, 2.123, -18.52], [-2.698, -1.419, -18.106], [-2.943, 8.464, -18.187], [-2.423, 5.79, -18.022], [-6.86, -0.498, -17.737], [-8.256, 5.194, -17.764], [-7.422, -3.33, -17.776], [-8.812, -5.628, -17.737], [-4.598, -2.687, -17.829], [-5.576, 4.021, -17.33], [-3.215, 2.28, -17.176], [-5.597, 1.593, -17.055], [-8.935, -1.502, -16.893], [-1.606, -0.062, -16.604], [-4.326, -0.324, -16.517], [-4.639, 6.635, -16.649], [-9.267, 0.91, -16.522], [-9.821, 3.592, -16.173], [-1.228, 3.933, -16.255], [-3.575, 4.536, -15.987], [-6.625, -4.614, -15.893], [-7.141, -2.219, -15.332], [-6.747, 0.658, -15.21], [-2.153, 6.36, -15.308], [-3.224, 8.887, -15.328], [-7.334, 4.728, -15.2], [-4.594, -3.684, -15.346], [-5.048, 2.969, -14.919], [-8.577, -5.512, -14.99], [-8.099, 2.51, -14.954], [-2.778, 1.217, -14.59], [-6.683, -1.318, -13.024], [-2.162, -1.286, -12.927], [-6.557, 6.574, -13.035], [-2.224, 6.317, -12.853], [-4.255, 2.385, -12.558], [-8.756, 2.459, -12.632], [-8.713, -5.055, -12.599], [-6.511, 3.949, -12.426], [-4.47, -0.281, -11.971], [-6.538, -3.739, -11.869], [-2.147, 3.875, -11.873], [-8.724, -0.089, -11.886], [-0.113, -0.05, -11.825], [-4.355, 7.555, -11.865], [-6.506, 3.802, -9.547], [-4.365, -0.01, -9.32], [-6.51, -3.77, -9.231], [-2.188, 3.783, -9.219], [-8.673, 0.014, -9.243], [-4.363, 7.517, -9.237], [-2.169, 11.265, -9.187], [-8.705, -5.018, -8.414], [-2.158, 6.296, -8.399], [-6.51, -1.262, -8.396], [-8.587, 2.564, -8.44], [-2.205, -1.256, -8.405], [-4.426, 2.546, -8.455], [-6.524, 6.188, -8.415], [-8.692, -5.018, -5.757], [-2.173, 6.273, -5.757], [-6.519, -1.255, -5.757], [-8.692, 2.509, -5.757], [-2.173, -1.255, -5.757], [-4.346, 2.509, -5.757], [-6.519, 6.273, -5.757], [-6.519, -3.764, -4.877], [-8.692, 0.0, -4.877], [-4.346, 0.0, -4.877], [-6.519, 3.764, -4.877], [0.0, 0.0, -4.877], [-2.173, 3.764, -4.877], [-4.346, 7.528, -4.877], [-6.519, -3.764, -2.212], [-8.692, 0.0, -2.212], [-4.346, 0.0, -2.212], [-6.519, 3.764, -2.212], [0.0, 0.0, -2.212], [-2.173, 3.764, -2.212], [-4.346, 7.528, -2.212], [-8.692, -5.018, -1.332], [-2.173, 6.273, -1.332], [-6.519, -1.255, -1.332], [-8.692, 2.509, -1.332], [-2.173, -1.255, -1.332], [-4.346, 2.509, -1.332], [-6.519, 6.273, -1.332], [-8.692, -5.018, 1.332], [-2.173, 6.273, 1.332], [-6.519, -1.255, 1.332], [-8.692, 2.509, 1.332], [-2.173, -1.255, 1.332], [-4.346, 2.509, 1.332], [-6.519, 6.273, 1.332], [-6.519, -3.764, 2.212], [-8.692, 0.0, 2.212], [-4.346, 0.0, 2.212], [-6.519, 3.764, 2.212], [0.0, 0.0, 2.212], [-2.173, 3.764, 2.212], [-4.346, 7.528, 2.212], [-6.519, -3.764, 4.877], [-8.692, 0.0, 4.877], [-4.346, 0.0, 4.877], [-6.519, 3.764, 4.877], [0.0, 0.0, 4.877], [-2.173, 3.764, 4.877], [-4.346, 7.528, 4.877], [-8.692, -5.018, 5.757], [-2.173, 6.273, 5.757], [-6.519, -1.255, 5.757], [-8.692, 2.509, 5.757], [-2.173, -1.255, 5.757], [-4.346, 2.509, 5.757], [-6.519, 6.273, 5.757], [-8.712, -5.011, 8.441], [-2.179, 6.299, 8.419], [-6.499, -1.246, 8.408], [-8.692, 2.525, 8.371], [-2.18, -1.254, 8.424], [-4.294, 2.505, 8.409], [-6.558, 6.242, 8.402], [-10.854, 3.756, 9.281], [-2.166, 3.816, 9.321], [-4.396, 7.512, 9.228], [-6.495, 3.716, 9.254], [-6.526, -3.748, 9.239], [-8.669, 0.032, 9.245], [-4.338, 0.02, 9.366], [-6.52, 3.606, 11.854], [-8.709, 0.062, 11.867], [-10.803, 3.532, 11.943], [-4.434, -0.118, 11.972], [-2.317, 3.697, 12.041], [-4.604, 7.42, 11.912], [-6.677, -3.909, 11.994], [-2.238, 6.505, 12.693], [-8.837, -5.276, 12.872], [-2.217, -1.355, 12.858], [-8.48, 2.397, 13.227], [-6.702, 6.025, 12.91], [-4.488, 2.333, 13.08], [-6.703, -1.272, 12.967], [-4.53, 6.592, 14.73], [-10.485, 3.677, 14.743], [-1.784, 4.431, 14.488], [-6.543, -3.638, 14.606], [-2.644, 8.667, 14.979], [-8.063, 4.946, 15.124], [-1.527, 1.84, 15.257], [-5.717, 4.59, 15.54], [-6.884, 2.367, 15.586], [-2.396, -0.672, 15.455], [-2.201, 6.436, 15.554], [-8.57, -4.025, 15.629], [-4.457, 0.482, 15.762], [-6.282, -0.954, 15.602], [-9.112, 2.502, 16.284], [-4.081, 2.804, 15.723], [-8.793, 0.196, 15.851], [-6.671, 6.984, 16.48], [-4.405, 8.4, 16.584], [-3.875, 5.286, 17.05], [-8.096, -5.88, 17.033], [-0.914, 5.086, 17.04], [-4.167, -1.679, 17.236], [-2.618, 10.339, 17.331], [-6.891, -3.165, 17.303], [-5.876, 0.84, 17.745], [-2.97, 1.013, 17.739], [-7.92, 5.245, 17.478], [-2.258, 7.562, 17.794], [-6.103, 3.87, 18.061], [-3.219, 3.313, 18.183], [-7.562, -0.898, 17.648], [-8.847, 3.282, 18.548], [-4.913, 7.482, 18.762], [-1.042, 0.366, 19.187], [-5.082, -3.579, 18.999], [-1.051, 2.758, 19.037], [-5.776, -1.337, 19.453], [-2.902, -1.053, 19.618], [-6.942, -5.11, 19.399], [-8.459, 0.627, 19.184], [-3.986, 4.931, 19.766], [-8.702, -2.111, 19.551], [-4.617, 2.126, 19.864], [-2.171, 6.382, 19.817], [-6.935, 2.338, 19.751], [-2.282, 9.339, 19.879], [-6.604, 5.51, 20.283], [-8.327, -6.923, 21.027], [-4.118, -3.014, 21.216], [-8.311, -3.961, 21.084], [-4.334, -0.297, 21.36], [-1.915, 4.186, 21.399], [-6.571, 0.573, 21.464], [-2.462, 1.287, 21.316], [-6.762, -2.268, 21.727], [-7.862, 3.43, 21.641], [-3.687, 7.353, 21.396], [-9.557, -0.179, 21.611], [-4.828, 3.84, 22.105], [-9.965, 2.182, 21.992], [-5.718, 6.228, 22.337], [-1.705, -1.258, 22.102], [-6.376, -5.09, 22.105]]}}, {"contact_face": "(011)", "contact_strains_percent": [6.1, 1.6], "area_angstrom2": 114.5, "formula": "Cd56Pt80Se56Si29", "electron_barrier_eV": 0.03, "hole_barrier_eV": 1.39, "interface_energy_J_per_m2": 0.98, "rough_electron_barrier_at_the_opposite_face_eV": 0.04, "k_mesh": [4, 4, 1], "largest_force_eV_per_angstrom": 0.098, "relaxation_settled": true, "thickest_mixed_layer_angstrom": 0.5, "contact_atoms": 109, "contact_atoms_over_3.6_angstrom_from_the_semiconductors": 77, "structure_from_the_learned_potential": {"lattice_angstrom": [[-2.173, 11.292, 0.0], [-8.692, -7.528, 0.0], [-1.672, -2.247, 42.951]], "species": ["Pt", "Pt", "Pt", "Pt", "Pt", "Pt", "Pt", "Pt", "Si", "Si", "Si", "Si", "Pt", "Pt", "Pt", "Pt", "Pt", "Si", "Pt", "Pt", "Pt", "Si", "Si", "Si", "Pt", "Si", "Pt", "Pt", "Pt", "Pt", "Pt", "Pt", "Se", "Se", "Se", "Se", "Se", "Se", "Se", "Cd", "Cd", "Cd", "Cd", "Cd", "Cd", "Cd", "Se", "Se", "Se", "Se", "Se", "Se", "Se", "Cd", "Cd", "Cd", "Cd", "Cd", "Cd", "Cd", "Se", "Se", "Se", "Se", "Se", "Se", "Se", "Cd", "Cd", "Cd", "Cd", "Cd", "Cd", "Cd", "Se", "Se", "Se", "Se", "Se", "Se", "Se", "Cd", "Cd", "Cd", "Cd", "Cd", "Cd", "Cd", "Se", "Se", "Se", "Se", "Se", "Se", "Se", "Cd", "Cd", "Cd", "Cd", "Cd", "Cd", "Cd", "Se", "Se", "Se", "Se", "Se", "Se", "Se", "Cd", "Cd", "Cd", "Cd", "Cd", "Cd", "Cd", "Se", "Se", "Se", "Se", "Se", "Se", "Se", "Cd", "Cd", "Cd", "Cd", "Cd", "Cd", "Cd", "Se", "Se", "Se", "Se", "Se", "Se", "Se", "Cd", "Cd", "Pt", "Cd", "Cd", "Cd", "Cd", "Cd", "Pt", "Pt", "Pt", "Pt", "Si", "Pt", "Pt", "Pt", "Pt", "Pt", "Pt", "Pt", "Si", "Pt", "Pt", "Si", "Pt", "Si", "Pt", "Pt", "Si", "Si", "Si", "Si", "Pt", "Pt", "Pt", "Pt", "Pt", "Pt", "Pt", "Pt", "Si", "Si", "Si", "Si", "Pt", "Pt", "Pt", "Pt", "Pt", "Pt", "Pt", "Pt", "Pt", "Pt", "Pt", "Pt", "Pt", "Pt", "Pt", "Pt", "Si", "Si", "Si", "Si", "Pt", "Pt", "Pt", "Pt", "Pt", "Pt", "Pt", "Pt", "Si", "Si", "Si", "Si", "Pt", "Pt", "Pt", "Pt", "Pt", "Pt", "Pt", "Pt"], "cartesian_positions_angstrom": [[-7.722, 1.21, -17.887], [-2.591, -0.944, -17.781], [-7.012, -4.561, -17.794], [-3.679, 4.778, -17.836], [-6.264, 6.482, -17.703], [-1.855, 9.958, -17.729], [-3.308, 1.899, -17.568], [-7.822, -1.701, -17.6], [-1.567, 6.087, -17.565], [-8.372, -6.475, -17.447], [-5.687, 2.34, -17.129], [-4.268, -2.511, -17.084], [-1.076, 3.799, -17.169], [-8.238, 4.002, -17.194], [-5.35, -0.198, -16.723], [-3.571, 7.467, -16.884], [-1.322, 0.696, -15.81], [-7.869, 5.862, -15.78], [-9.466, 0.024, -15.889], [-6.152, -2.787, -15.653], [-6.021, 4.195, -15.506], [-3.204, 9.449, -15.747], [-4.114, 5.539, -15.588], [-2.321, 2.831, -15.417], [-7.948, -5.02, -15.309], [-7.222, -0.621, -15.33], [-7.343, 1.772, -15.268], [-3.206, -1.463, -15.128], [-4.409, 1.915, -15.042], [-9.912, 2.8, -15.077], [-5.942, 7.01, -15.042], [-1.942, 5.12, -14.926], [-8.489, 2.44, -13.014], [-6.684, -1.212, -12.937], [-8.553, -4.997, -12.879], [-2.482, -1.283, -12.725], [-2.165, 6.292, -12.729], [-4.381, 2.481, -12.639], [-6.449, 6.534, -12.647], [-2.301, 11.221, -12.515], [-2.1, 3.722, -11.978], [-6.481, 3.973, -12.064], [-6.541, -3.667, -11.849], [-4.582, 0.006, -11.797], [-8.734, 0.041, -11.834], [-4.248, 7.603, -11.723], [-2.166, 11.266, -9.605], [-2.153, 3.708, -9.306], [-6.551, 3.794, -9.368], [-6.548, -3.758, -9.226], [-4.361, -0.004, -9.182], [-8.697, 0.049, -9.225], [-4.288, 7.539, -9.121], [-8.704, -5.155, -8.433], [-2.118, 6.192, -8.4], [-6.542, -1.251, -8.381], [-8.761, 2.612, -8.425], [-2.066, -1.175, -8.421], [-4.392, 2.552, -8.422], [-6.517, 6.27, -8.412], [-8.692, -5.018, -5.757], [-2.173, 6.273, -5.757], [-6.519, -1.255, -5.757], [-8.692, 2.509, -5.757], [-2.173, -1.255, -5.757], [-4.346, 2.509, -5.757], [-6.519, 6.273, -5.757], [-6.519, -3.764, -4.877], [-8.692, 0.0, -4.877], [-4.346, 0.0, -4.877], [-6.519, 3.764, -4.877], [0.0, 0.0, -4.877], [-2.173, 3.764, -4.877], [-4.346, 7.528, -4.877], [-6.519, -3.764, -2.212], [-8.692, 0.0, -2.212], [-4.346, 0.0, -2.212], [-6.519, 3.764, -2.212], [0.0, 0.0, -2.212], [-2.173, 3.764, -2.212], [-4.346, 7.528, -2.212], [-8.692, -5.018, -1.332], [-2.173, 6.273, -1.332], [-6.519, -1.255, -1.332], [-8.692, 2.509, -1.332], [-2.173, -1.255, -1.332], [-4.346, 2.509, -1.332], [-6.519, 6.273, -1.332], [-8.692, -5.018, 1.332], [-2.173, 6.273, 1.332], [-6.519, -1.255, 1.332], [-8.692, 2.509, 1.332], [-2.173, -1.255, 1.332], [-4.346, 2.509, 1.332], [-6.519, 6.273, 1.332], [-6.519, -3.764, 2.212], [-8.692, 0.0, 2.212], [-4.346, 0.0, 2.212], [-6.519, 3.764, 2.212], [0.0, 0.0, 2.212], [-2.173, 3.764, 2.212], [-4.346, 7.528, 2.212], [-6.519, -3.764, 4.877], [-8.692, 0.0, 4.877], [-4.346, 0.0, 4.877], [-6.519, 3.764, 4.877], [0.0, 0.0, 4.877], [-2.173, 3.764, 4.877], [-4.346, 7.528, 4.877], [-8.692, -5.018, 5.757], [-2.173, 6.273, 5.757], [-6.519, -1.255, 5.757], [-8.692, 2.509, 5.757], [-2.173, -1.255, 5.757], [-4.346, 2.509, 5.757], [-6.519, 6.273, 5.757], [-8.677, -5.085, 8.446], [-2.155, 6.327, 8.425], [-6.567, -1.262, 8.417], [-8.714, 2.509, 8.472], [-2.174, -1.302, 8.42], [-4.357, 2.476, 8.423], [-6.464, 6.302, 8.402], [-2.165, 3.784, 9.063], [-2.23, 11.227, 9.367], [-6.524, 3.803, 9.154], [-4.353, -0.058, 9.214], [-6.492, -3.775, 9.243], [-8.687, 0.008, 9.42], [-4.325, 7.506, 9.423], [-2.036, 3.916, 11.778], [-4.433, -0.237, 11.878], [-6.275, 3.654, 11.9], [-6.403, -4.015, 11.856], [-8.561, 0.089, 12.072], [-4.241, 7.734, 12.029], [-0.001, -0.196, 12.14], [-8.672, -5.165, 12.624], [-6.514, -1.602, 12.893], [-4.105, 4.016, 13.144], [-2.133, 6.478, 13.031], [-8.598, 2.611, 13.191], [-6.301, 6.611, 13.166], [-2.995, -1.412, 13.694], [-5.18, 1.482, 13.653], [-1.495, 4.107, 14.395], [-0.504, -0.563, 14.613], [-6.505, 4.204, 14.45], [-8.229, -1.259, 15.024], [-3.587, 3.556, 15.358], [-9.945, 0.771, 14.983], [-7.288, 1.442, 15.544], [-5.551, -0.688, 15.533], [-8.197, -5.352, 15.359], [-5.552, 7.816, 15.698], [-2.16, 1.484, 15.387], [-6.325, -3.274, 15.45], [-7.986, 5.683, 15.517], [-8.886, 3.579, 15.974], [-4.838, 5.227, 16.494], [-3.45, 8.721, 15.665], [-4.703, 1.72, 16.452], [-8.646, -3.163, 16.232], [-3.004, -0.814, 16.665], [-1.996, 5.794, 16.542], [-4.967, -2.259, 17.222], [-6.42, 3.365, 16.751], [-0.766, 1.377, 17.269], [-9.914, 0.392, 17.299], [-2.441, 10.228, 17.318], [-7.148, 6.546, 17.532], [-7.666, -0.251, 17.614], [-2.763, 3.29, 17.618], [-3.58, 7.598, 17.993], [-7.709, 3.951, 18.599], [-8.815, -4.059, 18.377], [-4.971, -0.248, 18.626], [-6.617, -5.001, 19.185], [-2.113, -1.348, 18.923], [-2.967, 5.278, 18.837], [-6.93, 1.143, 19.369], [-6.581, -2.591, 19.062], [-2.456, 0.969, 19.003], [-9.288, 1.678, 19.195], [-5.29, 5.481, 19.257], [-8.192, -6.742, 19.3], [-3.751, -2.954, 19.406], [-9.429, -1.502, 19.305], [-5.159, 2.631, 19.083], [-6.337, -0.483, 20.971], [-2.108, 3.573, 20.495], [-7.568, 5.341, 20.975], [-3.144, 8.897, 20.65], [-7.615, 2.553, 21.273], [-3.176, 6.185, 21.118], [-7.956, -4.397, 21.186], [-3.491, -0.662, 21.08], [-5.569, 6.659, 21.3], [-10.053, 2.915, 21.152], [-8.063, -2.039, 21.198], [-3.67, 1.814, 20.99], [-5.002, 3.813, 21.612], [-9.15, 0.146, 21.674], [-5.383, -3.143, 21.699], [-1.058, 0.812, 21.581], [-9.702, -2.617, 22.798], [-5.06, 1.08, 22.796], [-9.331, 4.4, 22.879], [-4.883, 8.316, 22.842], [-6.649, 3.462, 23.301], [-2.155, 7.09, 23.236], [-8.985, -5.231, 23.294], [-4.612, -1.446, 23.221], [-6.501, 5.903, 23.448], [-2.264, 9.498, 23.203], [-7.034, -1.301, 23.486], [-2.685, 2.689, 23.147], [-7.822, 1.416, 23.893], [-3.807, 5.359, 23.658], [-6.958, -4.058, 23.833], [-2.551, -0.22, 23.715]]}, "structure_relaxed_in_r2scan": {"lattice_angstrom": [[-2.173, 11.292, 0.0], [-8.692, -7.528, 0.0], [-1.657, -2.201, 42.964]], "species": ["Pt", "Pt", "Pt", "Pt", "Pt", "Pt", "Pt", "Pt", "Si", "Si", "Si", "Si", "Pt", "Pt", "Pt", "Pt", "Pt", "Si", "Pt", "Pt", "Pt", "Si", "Si", "Si", "Pt", "Si", "Pt", "Pt", "Pt", "Pt", "Pt", "Pt", "Se", "Se", "Se", "Se", "Se", "Se", "Se", "Cd", "Cd", "Cd", "Cd", "Cd", "Cd", "Cd", "Se", "Se", "Se", "Se", "Se", "Se", "Se", "Cd", "Cd", "Cd", "Cd", "Cd", "Cd", "Cd", "Se", "Se", "Se", "Se", "Se", "Se", "Se", "Cd", "Cd", "Cd", "Cd", "Cd", "Cd", "Cd", "Se", "Se", "Se", "Se", "Se", "Se", "Se", "Cd", "Cd", "Cd", "Cd", "Cd", "Cd", "Cd", "Se", "Se", "Se", "Se", "Se", "Se", "Se", "Cd", "Cd", "Cd", "Cd", "Cd", "Cd", "Cd", "Se", "Se", "Se", "Se", "Se", "Se", "Se", "Cd", "Cd", "Cd", "Cd", "Cd", "Cd", "Cd", "Se", "Se", "Se", "Se", "Se", "Se", "Se", "Cd", "Cd", "Cd", "Cd", "Cd", "Cd", "Cd", "Se", "Se", "Se", "Se", "Se", "Se", "Se", "Cd", "Cd", "Pt", "Cd", "Cd", "Cd", "Cd", "Cd", "Pt", "Pt", "Pt", "Pt", "Si", "Pt", "Pt", "Pt", "Pt", "Pt", "Pt", "Pt", "Si", "Pt", "Pt", "Si", "Pt", "Si", "Pt", "Pt", "Si", "Si", "Si", "Si", "Pt", "Pt", "Pt", "Pt", "Pt", "Pt", "Pt", "Pt", "Si", "Si", "Si", "Si", "Pt", "Pt", "Pt", "Pt", "Pt", "Pt", "Pt", "Pt", "Pt", "Pt", "Pt", "Pt", "Pt", "Pt", "Pt", "Pt", "Si", "Si", "Si", "Si", "Pt", "Pt", "Pt", "Pt", "Pt", "Pt", "Pt", "Pt", "Si", "Si", "Si", "Si", "Pt", "Pt", "Pt", "Pt", "Pt", "Pt", "Pt", "Pt"], "cartesian_positions_angstrom": [[-7.692, 1.196, -17.895], [-2.568, -0.91, -17.839], [-7.049, -4.536, -17.83], [-3.737, 4.784, -17.882], [-6.281, 6.57, -17.669], [-1.87, 9.96, -17.686], [-3.396, 1.954, -17.577], [-7.887, -1.632, -17.608], [-1.634, 6.091, -17.629], [-8.36, -6.473, -17.471], [-5.735, 2.39, -17.106], [-4.205, -2.442, -16.998], [-1.116, 3.804, -17.203], [-8.206, 4.028, -17.248], [-5.249, -0.198, -16.638], [-3.614, 7.494, -16.978], [-1.342, 0.671, -15.88], [-7.925, 5.852, -15.792], [-9.587, 0.054, -15.95], [-6.191, -2.779, -15.759], [-6.092, 4.172, -15.433], [-2.738, 9.163, -15.549], [-4.23, 5.575, -15.655], [-2.307, 2.786, -15.46], [-7.998, -5.003, -15.332], [-7.241, -0.62, -15.401], [-7.405, 1.744, -15.29], [-2.795, -1.642, -15.192], [-4.414, 1.971, -15.021], [-9.825, 3.155, -15.05], [-6.043, 6.988, -15.001], [-2.053, 5.128, -15.009], [-8.486, 2.445, -12.996], [-6.714, -1.194, -12.944], [-8.538, -4.984, -12.871], [-2.408, -1.279, -12.742], [-2.223, 6.169, -12.746], [-4.344, 2.451, -12.603], [-6.459, 6.541, -12.577], [-2.247, 11.246, -12.436], [-2.075, 3.655, -11.902], [-6.466, 3.961, -12.118], [-6.556, -3.618, -11.846], [-4.581, -0.05, -11.839], [-8.804, -0.001, -11.892], [-4.22, 7.6, -11.739], [-2.166, 11.266, -9.566], [-2.157, 3.697, -9.245], [-6.55, 3.785, -9.381], [-6.543, -3.756, -9.215], [-4.362, -0.021, -9.206], [-8.709, 0.041, -9.264], [-4.291, 7.531, -9.129], [-8.687, -5.147, -8.428], [-2.119, 6.202, -8.4], [-6.554, -1.244, -8.388], [-8.742, 2.593, -8.433], [-2.086, -1.192, -8.423], [-4.414, 2.53, -8.427], [-6.516, 6.255, -8.421], [-8.692, -5.018, -5.757], [-2.173, 6.273, -5.757], [-6.519, -1.255, -5.757], [-8.692, 2.509, -5.757], [-2.173, -1.255, -5.757], [-4.346, 2.509, -5.757], [-6.519, 6.273, -5.757], [-6.519, -3.764, -4.877], [-8.692, 0.0, -4.877], [-4.346, 0.0, -4.877], [-6.519, 3.764, -4.877], [0.0, 0.0, -4.877], [-2.173, 3.764, -4.877], [-4.346, 7.528, -4.877], [-6.519, -3.764, -2.212], [-8.692, 0.0, -2.212], [-4.346, 0.0, -2.212], [-6.519, 3.764, -2.212], [0.0, 0.0, -2.212], [-2.173, 3.764, -2.212], [-4.346, 7.528, -2.212], [-8.692, -5.018, -1.332], [-2.173, 6.273, -1.332], [-6.519, -1.255, -1.332], [-8.692, 2.509, -1.332], [-2.173, -1.255, -1.332], [-4.346, 2.509, -1.332], [-6.519, 6.273, -1.332], [-8.692, -5.018, 1.332], [-2.173, 6.273, 1.332], [-6.519, -1.255, 1.332], [-8.692, 2.509, 1.332], [-2.173, -1.255, 1.332], [-4.346, 2.509, 1.332], [-6.519, 6.273, 1.332], [-6.519, -3.764, 2.212], [-8.692, 0.0, 2.212], [-4.346, 0.0, 2.212], [-6.519, 3.764, 2.212], [0.0, 0.0, 2.212], [-2.173, 3.764, 2.212], [-4.346, 7.528, 2.212], [-6.519, -3.764, 4.877], [-8.692, 0.0, 4.877], [-4.346, 0.0, 4.877], [-6.519, 3.764, 4.877], [0.0, 0.0, 4.877], [-2.173, 3.764, 4.877], [-4.346, 7.528, 4.877], [-8.692, -5.018, 5.757], [-2.173, 6.273, 5.757], [-6.519, -1.255, 5.757], [-8.692, 2.509, 5.757], [-2.173, -1.255, 5.757], [-4.346, 2.509, 5.757], [-6.519, 6.273, 5.757], [-8.67, -5.1, 8.441], [-2.17, 6.307, 8.408], [-6.559, -1.277, 8.4], [-8.72, 2.512, 8.446], [-2.176, -1.307, 8.415], [-4.362, 2.462, 8.415], [-6.471, 6.283, 8.397], [-2.166, 3.76, 9.061], [-2.231, 11.21, 9.396], [-6.527, 3.777, 9.182], [-4.355, -0.068, 9.234], [-6.488, -3.781, 9.263], [-8.692, 0.0, 9.366], [-4.338, 7.499, 9.416], [-2.046, 3.944, 11.769], [-4.446, -0.253, 11.878], [-6.309, 3.808, 11.908], [-6.369, -4.01, 11.874], [-8.544, 0.088, 11.985], [-4.196, 7.699, 12.027], [-0.006, -0.184, 12.134], [-8.676, -5.139, 12.587], [-6.566, -1.594, 12.919], [-4.12, 3.994, 13.145], [-2.06, 6.502, 13.128], [-8.619, 2.542, 13.221], [-6.24, 6.532, 13.168], [-2.966, -1.472, 13.648], [-5.136, 1.478, 13.678], [-1.534, 4.075, 14.379], [-0.517, -0.616, 14.623], [-6.529, 4.149, 14.495], [-8.22, -1.29, 15.095], [-3.604, 3.525, 15.361], [-9.946, 0.754, 15.135], [-7.273, 1.397, 15.511], [-5.574, -0.726, 15.523], [-8.234, -5.466, 15.295], [-5.549, 7.761, 15.7], [-2.189, 1.475, 15.391], [-6.321, -3.33, 15.448], [-8.046, 5.623, 15.555], [-8.886, 3.506, 15.973], [-4.831, 5.182, 16.522], [-3.468, 8.683, 15.711], [-4.719, 1.679, 16.47], [-8.64, -3.281, 16.169], [-3.04, -0.846, 16.57], [-1.956, 5.762, 16.559], [-4.999, -2.307, 17.222], [-6.438, 3.32, 16.768], [-0.801, 1.387, 17.272], [-9.919, 0.33, 17.429], [-2.472, 10.189, 17.342], [-7.146, 6.501, 17.526], [-7.609, -0.209, 17.66], [-2.801, 3.29, 17.624], [-3.608, 7.564, 18.03], [-7.696, 3.948, 18.626], [-8.839, -4.04, 18.357], [-4.925, -0.307, 18.623], [-6.663, -5.006, 19.129], [-2.192, -1.334, 18.875], [-2.99, 5.261, 18.832], [-6.923, 1.16, 19.402], [-6.609, -2.595, 19.155], [-2.472, 0.997, 19.045], [-9.296, 1.698, 19.237], [-5.308, 5.457, 19.277], [-8.22, -6.741, 19.279], [-3.816, -2.929, 19.37], [-9.46, -1.469, 19.254], [-5.157, 2.606, 19.075], [-6.235, -0.42, 20.984], [-2.096, 3.686, 20.528], [-7.617, 5.385, 20.959], [-3.162, 8.975, 20.614], [-7.649, 2.535, 21.288], [-3.198, 6.268, 21.061], [-7.897, -4.287, 21.183], [-3.361, -0.655, 21.105], [-5.59, 6.678, 21.272], [-10.095, 2.975, 21.166], [-8.014, -1.918, 21.159], [-3.587, 1.878, 21.05], [-5.069, 3.77, 21.628], [-9.239, 0.133, 21.656], [-5.318, -3.081, 21.736], [-1.007, 0.989, 21.591], [-9.622, -2.514, 22.786], [-4.959, 1.105, 22.826], [-9.317, 4.393, 22.894], [-4.82, 8.288, 22.821], [-6.756, 3.511, 23.316], [-2.177, 7.1, 23.29], [-8.906, -5.106, 23.305], [-4.542, -1.426, 23.286], [-6.549, 5.951, 23.407], [-2.283, 9.495, 23.206], [-6.983, -1.276, 23.47], [-2.616, 2.81, 23.172], [-7.837, 1.393, 23.857], [-3.839, 5.406, 23.576], [-6.893, -3.997, 23.892], [-2.491, -0.159, 23.705]]}}], "notes_on_the_results": {"notes": ["at electron barriers under 0.16 eV the Fermi level is inside r²SCAN's own conduction band, whose electrons may hold the barrier up", "the search could add or remove atoms at the chemical potentials given, as if from a reservoir, and the interface energy includes what that gained; had the two crystals been their only source, with pure elements left over, the same cells would give 1.23 J/m², or less if those elements reacted in turn", "the calculated gap is 0.2 to 0.4 eV narrower than the measured one"]}, "run_times": ["structure search with the learned potential PET-MAD, 2 runs (209 to 221 atoms): 1,169 to 1,225 s each on 16 vCPUs (AMD EPYC).", "r²SCAN relaxation in our DFT code, 2 runs (209 to 221 atoms): 549 to 888 s each on 60 vCPUs (AMD EPYC).", "r²SCAN single point in our DFT code (209 atoms): 1,526 s on 60 vCPUs (AMD EPYC).", "r²SCAN single point in our DFT code (221 atoms): 498 s on 60 vCPUs (AMD EPYC)."]}